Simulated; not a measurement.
{"formula": "NaB3O5", "space_group": "P2_1/c", "property": "relaxed structure and ground state", "method": {"name": "HSEsol", "program": "dft", "in_general": "The crystal is relaxed with density functional theory in a plane-wave PAW code, using HSEsol, a hybrid of PBEsol with a quarter of exact exchange at short range, with spin. DFT starts from a learned potential's guess (PET-MAD or PET-OMat) where that lies near the starting structure, and from the starting structure too where the guess goes far. A few collinear magnetic orders are tried wherever a moment survives, and the relaxation keeps the starting symmetry unless such an order lowers it. All this is at 0 K, for perfectly ordered crystals, without zero-point energy, spin–orbit coupling, a Hubbard U or long-range dispersion forces. Here r²SCAN relaxes each crystal first and searches its magnetic orders. HSEsol then relaxes it again on a coarser k-mesh, and its energy is corrected to the usual mesh by the change that r²SCAN shows between the two. In HSE06, where we tested it, that leaves an error of about 2 meV per atom in an insulator, and up to 20 in a metal. Where both functionals give a crystal no moments and a gap of over 0.15 eV, and r²SCAN shows that the coarser mesh displaces its structure, that is corrected in the same way.", "caveats": ["HSEsol keeps HSE06's screening length, which HSE06's authors chose partly by its agreement with 13 solids' measured band gaps, and this crystal may have been among them."]}, "structure": {"cell": {"a": 8.953, "b": 11.018, "c": 12.024, "beta": 90.59}, "sites": [["Na", "4e", 0.0627, 0.1662, 0.2135], ["Na", "4e", 0.39, 0.0885, 0.078], ["Na", "4e", 0.4071, 0.6314, 0.0635], ["B", "4e", 0.0128, 0.2216, 0.9179], ["B", "4e", 0.1454, 0.6041, 0.4631], ["B", "4e", 0.206, 0.6197, 0.6634], ["B", "4e", 0.249, 0.1586, 0.4628], ["B", "4e", 0.2758, 0.1149, 0.6743], ["B", "4e", 0.2899, 0.5385, 0.845], ["B", "4e", 0.323, 0.5444, 0.311], ["B", "4e", 0.3568, 0.1667, 0.8591], ["B", "4e", 0.3633, 0.7393, 0.7876], ["O", "4e", 0.0191, 0.6756, 0.4778], ["O", "4e", 0.0618, 0.6793, 0.6729], ["O", "4e", 0.1145, 0.19, 0.402], ["O", "4e", 0.1759, 0.576, 0.3565], ["O", "4e", 0.2224, 0.5197, 0.7447], ["O", "4e", 0.2221, 0.1615, 0.5798], ["O", "4e", 0.2271, 0.5687, 0.5528], ["O", "4e", 0.3019, 0.5039, 0.1959], ["O", "4e", 0.3091, 0.0414, 0.4285], ["O", "4e", 0.3008, 0.2005, 0.7572], ["O", "4e", 0.3205, 0.713, 0.6825], ["O", "4e", 0.3521, 0.6519, 0.8692], ["O", "4e", 0.3675, 0.2519, 0.4431], ["O", "4e", 0.3959, 0.0493, 0.8785], ["O", "4e", 0.4193, 0.6504, 0.3155]], "relaxed_in": "HSEsol", "starting_structure": "a measured one from the Crystallography Open Database", "before_relaxation": {"space_group": "P2_1/c", "cell": {"a": 8.99, "b": 11.033, "c": 12.107, "beta": 90.5}, "sites": [["Na", "4e", 0.0594, 0.161, 0.2141], ["Na", "4e", 0.3858, 0.0949, 0.0805], ["Na", "4e", 0.3992, 0.63, 0.0638], ["B", "4e", 0.0154, 0.2197, 0.9165], ["B", "4e", 0.1452, 0.6018, 0.4649], ["B", "4e", 0.2049, 0.6195, 0.6643], ["B", "4e", 0.2488, 0.1577, 0.4641], ["B", "4e", 0.2773, 0.1189, 0.6741], ["B", "4e", 0.286, 0.5403, 0.8471], ["B", "4e", 0.3214, 0.5399, 0.3115], ["B", "4e", 0.3603, 0.1726, 0.8572], ["B", "4e", 0.3601, 0.7412, 0.7882], ["O", "4e", 0.0177, 0.6729, 0.4795], ["O", "4e", 0.0598, 0.6797, 0.6742], ["O", "4e", 0.1157, 0.1913, 0.4008], ["O", "4e", 0.1735, 0.5718, 0.3593], ["O", "4e", 0.221, 0.5198, 0.7472], ["O", "4e", 0.2231, 0.1664, 0.5803], ["O", "4e", 0.2273, 0.5677, 0.5546], ["O", "4e", 0.2973, 0.5009, 0.1969], ["O", "4e", 0.3031, 0.0365, 0.4326], ["O", "4e", 0.3084, 0.2056, 0.7545], ["O", "4e", 0.3193, 0.7147, 0.6837], ["O", "4e", 0.3477, 0.6555, 0.8709], ["O", "4e", 0.3723, 0.2457, 0.4408], ["O", "4e", 0.3953, 0.0541, 0.8796], ["O", "4e", 0.4169, 0.6472, 0.3163]]}}, "values": {"volume_Å3_per_atom": 10.98, "density_g_per_cm3": 2.28, "formation_energy_eV_per_atom": -2.545, "band_gap_eV": 7.07, "least_direct_gap_eV": 7.07, "magnetic_order": "none"}, "measured": ["The calculation began from the structure of COD 2107353 (Krogh-Moe, Acta Crystallographica Section B, 1972)."], "notes_on_the_results": {"notes": ["Relaxed NaB₃O₅: space group P2_1/c, 108 atoms in the primitive cell, 10.98 Å³ per atom, 2.28 g/cm³", "Neighbours: Na1 has 7 O at 2.32 to 2.88 Å. Na2 has 6 O at 2.23 to 2.78 Å [1 more O at 3.14 Å]. Na3 has 6 O at 2.33 to 2.73 Å [1 more O at 3.04 Å]. B1, B2, B5, B6, B8 and B9 have 3 O at 1.33 to 1.40 Å. B3, B4 and B7 have 4 O at 1.43 to 1.50 Å. O1, O2, O3, O4, O7, O8, O11, O12 and O15 have 2 B at 1.35 to 1.47 Å (119 to 131° apart) and 1 Na at 2.23 to 2.49 Å. O5, O9 and O14 have 2 B at 1.35 to 1.48 Å (118 to 138° apart) and 2 Na at 2.44 to 2.78 Å. O6 and O10 have 2 B at 1.33 to 1.43 Å (121 to 140° apart) and 1 Na at 2.64 to 2.88 Å. O13 has 2 B at 1.35 and 1.50 Å (122° apart) and 2 Na at 2.40 and 2.42 Å. The shortest Na–B distance is 2.78 Å and Na–Na 3.36 Å.", "Formation energy: −2.545 eV per atom, from bcc Na (space group Im-3m), α-rhombohedral B (space group R-3m) and O₂ molecules.", "Magnetism: no moments.", "r²SCAN had relaxed the crystal to 11.05 Å³ per atom.", "Band gap (HSEsol): 7.07 eV, direct, at Γ. On this structure r²SCAN's gap is 5.95 eV, and direct."]}, "run_times": {"this_calculation": ["The learned potential PET-MAD, first guess at the structure, which DFT may not use (108 atoms): 37 s on 4 vCPUs (Intel Xeon).", "r²SCAN single point, 4 runs (108 atoms): from 9 s (4 k-points) to 2.5 min (12 k-points, spin-polarised) on 16 vCPUs, summing to 4.1 min.", "r²SCAN relaxation (108 atoms, 12 k-points, 8 steps): 85 s on 16 vCPUs (AMD EPYC).", "HSEsol relaxation (108 atoms, 4 k-points, 7 steps): 16 min on 32 vCPUs (AMD EPYC).", "r²SCAN single point with band energies, 2 runs (108 atoms, 12 k-points): 22 s (bands at 5 k-points) and 55 s (bands at 56 k-points) on 16 vCPUs.", "HSEsol single point (108 atoms, 4 k-points): 3.8 min on 32 vCPUs (AMD EPYC).", "Together these used 13 vCPU-hours."]}}